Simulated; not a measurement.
{"formula": "Pd5Pt", "space_group": "P-6m2", "property": "relaxed structure and formation energy", "method": {"name": "r²SCAN", "program": "dft", "known_error": "On alloys and other crystals with few anions or none in our tests, it missed measured formation enthalpies by 0.05 eV per atom and volumes by 1.5% on average. Its competing phases and elements may have used any of our builds. Put on one zero, their energies agreed within 0.13 meV per atom in nine of ten, but about one magnetic run in fifty ended in another state."}, "notes": ["A learned potential took the relaxation's first steps, and DFT finished it. No distortion of lower symmetry was looked for, except any that an order of spins or orbitals brings, so the crystal may be unstable against one.", "The values with spin–orbit coupling rest on a further run, with no atom moved and the spins started along c. All the others leave it out.", "The hull is built from a list of measured and predicted phases of these elements, in the same method. Most of those were relaxed by a learned potential and then loosely by DFT, which in a few left the potential's cell as it was.", "In our tests the cohesive energies of 22 transition metals missed by 0.4 eV per atom on average, and a compound carries its elements' errors in proportion.", "The states at the Fermi level are averaged over about 0.1 eV.", "A label such as Pd1 counts that element's sites, in the structure's order.", "The formation energy is relative to fcc Pd (ferromagnetic in r²SCAN, unlike the real metal; the moments lower that metal by about 10 meV per Pd atom) and fcc Pt."], "caution": "Some of these results are doubtful; see the notes after them.", "values": {"formation_energy_eV_per_atom": 0.025, "energy_above_hull_meV_per_atom": 44, "cohesive_energy_eV_per_atom": 4.34, "band_gap_eV": 0.0, "states_at_fermi_level_per_eV_per_atom": 1.43, "unenhanced_sommerfeld_coefficient_mJ_per_K2_per_mol_of_atoms": 3.37, "density_g_per_cm3": 13.34, "volume_Å3_per_atom": 15.08, "magnetic_order": "ferromagnetic", "kind_of_order_is_decided_in_this_method": true, "net_moment_μB_per_formula_unit": 2.38, "formation_energy_with_spin_orbit_eV_per_atom": 0.023, "band_gap_with_spin_orbit_eV": 0.0, "states_at_fermi_level_with_spin_orbit_per_eV_per_atom": 1.47, "dimensions_of_bonding": 3, "is_polar": false, "nearest_neighbours_Å": {"Pd–Pd": 2.74, "Pt–Pt": 2.74}, "neighbours": {"Pd1": "12 Pd (6 at 2.74 and 6 at 2.79 Å) [anticuboctahedron]", "Pd2": "9 Pd (6 at 2.74 and 3 at 2.80 Å) and 3 Pt at 2.82 Å [anticuboctahedron]", "Pd3": "12 Pd (6 at 2.74, 3 at 2.79 and 3 at 2.80 Å) [anticuboctahedron]", "Pt": "6 Pt at 2.74 Å and 6 Pd at 2.82 Å [anticuboctahedron]"}, "lowest_mixture_of_other_formulas": [{"formula": "Pd7Pt", "space_group": "Fm-3m", "share_of_atoms": 0.667, "formation_energy_eV_per_atom": -0.015, "structure_is_from": "Alexandria"}, {"formula": "Pd3Pt", "space_group": "Cmmm", "share_of_atoms": 0.333, "formation_energy_eV_per_atom": -0.026, "structure_is_by_analogy": true}], "energy_above_that_mixture_meV_per_atom": 44}, "structure": {"cell": {"a": 2.744, "c": 13.879}, "sites": [["Pd", "1a", 0, 0, 0], ["Pd", "2g", 0, 0, 0.3319], ["Pd", "2h", "1/3", "2/3", 0.1659], ["Pt", "1d", "1/3", "2/3", 0.5]], "relaxed_in": "r²SCAN", "before_relaxation": {"source": "a calculated one from the Alexandria database", "space_group": "P-6m2", "cell": {"a": 2.772, "c": 13.985}, "sites": [["Pd", "1a", 0, 0, 0], ["Pd", "2g", 0, 0, 0.3323], ["Pd", "2h", "1/3", "2/3", 0.1661], ["Pt", "1d", "1/3", "2/3", 0.5]]}}, "notes_on_the_results": {"notes": ["Another structure of this formula, one built by analogy with a form of Pd₄PtBi, in space group C2/m, lies 42 meV per atom below the crystal. That structure has a formation energy of −0.016 eV per atom and 15.0 Å³ per atom, and is listed with 6 atoms in its primitive cell. On its own mesh of k-points, that structure's gap is zero in r²SCAN.", "DFT often gives a metal weak moments that the real one lacks, so this one's may not be real."]}, "run_times": {"relaxation_and_ground_state": ["The learned potential PET-MAD, first guess at the structure, which DFT may not use (6 atoms): 8 s on 4 vCPUs (AMD EPYC).", "r²SCAN single point, 14 runs (6 atoms): from 11 s (507 k-points, light settings) to 26 s (1,296 k-points, spin-polarised) on 4 vCPUs, summing to 3.6 min.", "r²SCAN single point, 9 runs (spin-polarised, light settings): from 8 s (12 atoms, 294 k-points) to 30 s (24 atoms, 144 k-points) on 16 vCPUs, summing to 2.3 min.", "r²SCAN relaxation, 3 runs (6 atoms, 5 steps): from 11 s (1,296 k-points) to 26 s (1,296 k-points, spin-polarised) on 16 vCPUs (Intel Xeon), summing to 49 s.", "r²SCAN relaxation (6 atoms, 588 k-points, 5 steps): 19 s on 4 vCPUs (Intel Xeon).", "r²SCAN single point with band energies (6 atoms, 1,296 k-points, bands at 197 k-points, spin-polarised): 25 s on 16 vCPUs (Intel Xeon).", "r²SCAN single point with density of states (6 atoms, 363 k-points, 2,904-point k-mesh for the density of states, spin-polarised): 41 s on 4 vCPUs (Intel Xeon).", "r²SCAN+SOC single point with density of states (6 atoms, 363 k-points, 2,904-point k-mesh for the density of states): 38 s on 16 vCPUs (Intel Xeon).", "Together these used 86 vCPU-minutes."]}}